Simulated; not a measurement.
{"formula": "SrLaAgSe2S", "space_group": "Cmcm", "property": "point defect", "of": {"defect": "Li on Sr's site"}, "method": {"name": "HSE06 supercell at one k-point, with the atoms held where r²SCAN+rVV10 left them after a search in PBEsol, and corrected for its size", "program": "VASP 6.6.1, with our DFT code for the band gap and the permittivities, and pydefect 0.10.1 for the correction", "known_error": "Only two deep acceptors' levels were checked, which were 0.06 and 0.13 eV deeper than measured; it binds localised holes less deeply than our study in r²SCAN, by up to 2 eV in the widest gaps."}, "notes": ["Charges from +1 to −1 were calculated, in a supercell of 60 atoms whose images lie 10.8 Å apart. There, at one mean-value k-point, away from Γ, VASP relaxed ten defect structures with PBEsol, and then, with r²SCAN+rVV10, the best at each charge that the defect held. A relaxation stops, often at its first step in the second functional, once it is predicted to gain under 4 meV more in the first or 8 meV in the second, and that gain is counted. One that runs out of steps may have up to 50 meV left. The size correction (after Kumagai and Oba) uses a static permittivity of 12.6 to 18.0 by axis.", "Only the nearest neighbours are listed, so longer bonds may be left out.", "The remaining notes are on the crystal's structure and ground state.", "r²SCAN+rVV10 puts Cu's and Ag's filled d levels too high, so such a compound's gap is typically 0.6 to 1.1 eV too narrow, and can close."], "caution": "Some of these results are doubtful; see the notes after them.", "values": {"host_band_gap_eV": 2.31, "stable_charges": [0, -1], "further_charges_may_be_stable": true, "transition_levels": [{"charges": "0/-1", "above_valence_band_eV": null, "below_conduction_band_eV": null}]}, "structure": {"cell": {"a": 4.251, "b": 13.63, "c": 10.77}, "sites": [["Ag", "4c", 0, 0.4772, 0.25], ["Sr", "4c", 0, 0.7426, 0.25], ["La", "4a", 0, 0, 0], ["Se", "8f", 0, 0.352, 0.065], ["S", "4c", 0, 0.0852, 0.25]], "relaxed_in": "r²SCAN+rVV10", "starting_structure": "a calculated one from the Open Quantum Materials Database"}, "ground_state": {"method": "r²SCAN+rVV10", "program": "our DFT code", "energy_above_hull_meV_per_atom": 26, "magnetic_order": "none"}, "notes_on_the_results": {"notes": ["VASP then ran HSE06 on two of the defect's structures and on the perfect cell, with the atoms held. Those are the states that were stable in r²SCAN or might become so, and the hybrid hasn't tested any other charge. The valence-band top is the perfect cell's highest level, moved by r²SCAN's step from its k-point to the true top, and the gap of 2.3 eV is HSE06's by our DFT code.", "A carrier is widely spread in the hybrid. In so small a cell its exchange with itself and the size correction then make its level too deep, so that isn't settled. In our tests such acceptors came out 0.15 to 0.35 eV deeper than measured.", "As the Fermi level rises through the gap, the defect's charge goes from 0 to −1. (0/−1) isn't settled, and came out 0.07 eV above the valence-band top and 2.24 eV below the conduction-band bottom. No positive state was found to be stable in the gap (but no starting structure put a second hole into the first one's distortion).", "Counting from the valence-band top, the study from r²SCAN+rVV10's energies, in the same gap, has (0/−1) at 0.28 eV. That study's energy at a charge of 0 isn't plain r²SCAN's, whose self-interaction tends to spread a carrier. The trapped hole's energy is taken from its orbital, as calculated in the same structure without that carrier.", "At a charge of −1, it has 3 Se at 2.58 to 2.89 Å, 2 S at 3.04 to 3.15 Å and 1 Ag at 3.61 Å, where Sr had 2 S at 3.02 Å, 6 Se at 3.27 to 3.63 Å and 1 Ag at 3.62 Å (of which 3 Se are now 4.22 to 4.72 Å away), and lies 1.2 Å off the site. At a charge of 0, with one unpaired electron and 59% of the atoms' spin on two Se, it has 3 Se at 2.72 to 2.80 Å, 2 S at 3.08 to 3.19 Å and 1 Ag at 3.70 Å, where Sr had 2 S at 3.02 Å, 6 Se at 3.27 to 3.63 Å and 1 Ag at 3.62 Å (of which 3 Se are now 4.10 to 4.87 Å away), and lies 1.1 Å off the site.", "At a charge of 0 a carrier has a wide orbital, which in so small a cell gains up to 0.08 eV too much by exchange with itself, so it may be bound that much less.", "Much of the conduction-band bottom lies on La, whose 4f levels r²SCAN+rVV10 misplaces, so the defect's levels are less sure than usual."]}, "run_times": {"this_property": ["Our DFT code, r²SCAN single point, 2 runs (12 atoms): 12 s (48 k-points) and 20 s (144 k-points) on 4 vCPUs (AMD EPYC).", "Our DFT code, r²SCAN single point with band energies, 2 runs (12 atoms, 48 k-points): 16 s (bands at 16 k-points) and 19 s (bands at 52 k-points) on 4 vCPUs (AMD EPYC).", "Our DFT code, HSE06 single point with band energies (12 atoms, 48 k-points, bands at 2 k-points): 2.5 min on 16 vCPUs (AMD EPYC).", "Our DFT code, r²SCAN single point with band energies (12 atoms, 96 k-points, bands at 4 k-points): 20 s on 4 vCPUs (AMD EPYC).", "Our DFT code, r²SCAN DFPT Γ-point phonons, permittivity and Born charges with their ground state (12 atoms, 81 k-points, further k-points of its own for the field's response): 72 s on 16 vCPUs (AMD EPYC).", "pydefect, finite-size charge corrections, 23 runs: 2 to 4 s each on 4 vCPUs, summing to 61 s.", "Its runs, timed or not, include those on the perfect crystal, and the semilocal search for the defect's structures."]}}